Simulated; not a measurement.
{"formula": "BaSrSb3", "space_group": "Pnna", "property": "orbital make-up of the electronic states", "method": {"name": "r²SCAN+rVV10, with Löwdin's projections of the states", "program": "our DFT code", "known_error": "In our tests on 61 crystals, our DFT code and VASP agreed within 0.05 eV on a centre and 1 point on a share nine times in ten, but another choice of orbitals often changes a share by 10 to 60% of itself, and typically moves a centre by 0.1 eV, or by 0.3 for an early metal's d and 0.7 for a metal's p."}, "notes": ["Our DFT code projects the states on free atoms' orbitals, made orthogonal by Löwdin's method, and our own script averages over energy, so counts and shares are approximate.", "A shell's centre is the mean energy of the middle 80% of its filled states, over all its element's atoms, and its marks are the means around their 10% and 90% points. Its count includes its share of the bonds, so a formally empty shell has one too.", "Energies are from the Fermi level, and states are counted down to −17 eV. A shell may have gaps between its marks, so its centre is a mean and needn't be a level. Weight in a distant band can pull a mark far out, and the centre too.", "Densities of states are of both spins, and are converged to about 5%, except beside narrow peaks and in dips. Those at the Fermi level are averaged over about 0.1 eV, so beside a steep edge they take in its tail.", "The rest of the states lies in shells that aren't named, such as most elements' outer s, or in no orbital, as between the atoms. Most metals' empty p shells aren't projected on, so their neighbours' counts and shares take in part of that weight.", "The empty d shells of Ba and Sr are projected on for the shares, and not for the counts.", "The d shells of Ba and Sr are wide enough to take in part of the neighbours' states, so their weight at the Fermi level can be too high.", "These states are calculated without spin–orbit coupling, which would split Ba 5p and Sb 5p."], "structure": {"cell": {"a": 15.298, "b": 6.782, "c": 6.686}, "sites": [["Ba", "4c", 0.25, 0, 0.0343], ["Sr", "4d", 0.5, 0.25, 0.25], ["Sb", "4d", 0.0711, 0.25, 0.25], ["Sb", "8e", 0.156, 0.5404, 0.9492]], "relaxed_in": "r²SCAN+rVV10", "starting_structure": "a calculated one from the Alexandria database"}, "values": {"filled_shells": {"Ba 5p": {"electrons_per_atom": 6.0, "centre_eV": -13.71, "lower_mark_eV": -13.9, "upper_mark_eV": -13.1}, "Sb 5s": {"electrons_per_atom": 1.8, "centre_eV": -9.08, "lower_mark_eV": -10.6, "upper_mark_eV": -5.7}, "Sb 5p": {"electrons_per_atom": 4.0, "centre_eV": -2.34, "lower_mark_eV": -5.1, "upper_mark_eV": -0.9}}, "states_at_the_fermi_level_per_eV_per_atom": 0.3, "mean_states_per_eV_per_atom_in_ranges_from_the_fermi_level": {"−1.5 to 0 eV": 0.49, "−0.3 to 0 eV": 0.34, "0 to 0.3 eV": 0.33, "0 to 1.5 eV": 0.39}, "shares_at_the_fermi_level_percent": {"Sb 5p": 65, "Ba 5d": 11, "Sr 4d": 11, "Sb 5s": 7, "the rest": 6}, "states_at_the_fermi_level_per_eV_per_atom_of_its_element": {"Ba 5d": 0.17, "Sr 4d": 0.16, "Sb 5s": 0.035, "Sb 5p": 0.33}}, "ground_state": {"method": "r²SCAN+rVV10", "program": "our DFT code", "energy_above_hull_meV_per_atom": 38, "magnetic_order": "none"}, "notes_on_the_results": {"notes": ["Within 1.5 eV of the Fermi level the density of states, per eV and atom and averaged over about 0.1 eV, is highest (0.82) at −1.35 eV. Within 1.5 eV of the Fermi level it is lowest (0.14) at −0.65 eV."]}, "run_times": {"this_property": ["Our DFT code, r²SCAN+rVV10 single point with density of states, 2 runs (20 atoms, 108 k-points, 500-point k-mesh for the density of states): 2.5 to 3.7 min each on 16 vCPUs (Intel Xeon).", "Of these, the runs added for the analysis of the shells (methods run: r²SCAN+rVV10) used 41 vCPU-minutes.", "Of these, the runs added for the analysis of the Fermi level (methods run: r²SCAN+rVV10) used 59 vCPU-minutes.", "A calculation may also rest on runs that weren't added for it."]}}